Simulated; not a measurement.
{"formula": "TiNiSb", "space_group": "F-43m", "property": "the paramagnet's gap, local moments and mass enhancement, from its d electrons' repulsion", "method": {"name": "DFT+DMFT, starting from the crystal as relaxed in r²SCAN", "program": "w2dynamics 1.1.5; Quantum ESPRESSO 7.5; TRIQS 4.0.2", "settings": {"double_counting": "fixed", "bands": "pbesol", "kelvin": 600, "anion_u": true}, "run_in": "PBEsol+DMFT at 600 K with a fixed double counting", "by_quantity": ["band gap, Sommerfeld coefficient: PBEsol+DMFT at 600 K with a fixed double counting, paramagnetic"], "in_general": "Dynamical mean-field theory solves open d shells' density–density repulsion by quantum Monte Carlo, without magnetic order, spin–orbit coupling or correlations between atoms. It starts from DFT, with a fixed U lowering anions' p levels. U is from linear response (±0.5 eV), and J 70% of the atom's. Gaps are mostly within 1 eV of measurement (Fe₂O₃'s is nearly doubled), γ within about threefold. Some Mott insulators stay metallic. This calculation starts from PBEsol's bands. In our tests its gaps on r²SCAN's and PBEsol's bands differed by up to about 0.8 eV, either way. On r²SCAN's its γ was lower in 9 of 10 metals, typically by 15%, and so further below measurement in 8. On r²SCAN's bands over a third of the high-spin oxides of Mn, Fe and Co didn't settle, and so got no values. On PBEsol's, the fluoride MnF₂'s gap is 2 to 4 eV too narrow. Quantum ESPRESSO gives the bands and U. TRIQS gives the orbitals and lattice sums, and w2dynamics the Monte Carlo, which TRIQS repeats. Our own scripts run the loop, fit the self-energy, and derive gaps, masses and γ.", "caveats": ["Peaks that lie over 1 eV away are rough, and may merge.", "A broad band may give none, though it holds many states. A lasting moment is the square root of the spin's correlation over an imaginary time of ħ/2kT.", "Hund's coupling, the double counting and the use of a U on anions were chosen here to suit measured gaps, masses and heat capacities, perhaps including this crystal's."]}, "structure": {"cell": {"a": 5.917}, "sites": [["Ti", "4a", 0, 0, 0], ["Ni", "4c", 0.25, 0.25, 0.25], ["Sb", "4b", 0.5, 0.5, 0.5]], "relaxed_in": "r²SCAN", "starting_structure": "a measured one from the Crystallography Open Database"}, "values": {"paramagnet's_state_by_DMFT_(insulator_semimetal_bad_metal_damped_metal_or_Fermi_liquid)": "Fermi liquid", "paramagnet's_gap_by_DMFT_in_eV": 0, "magnetic_ions'_share_of_the_states_at_the_poorer_edge_of_the_gap_by_DMFT_taken_as_0_if_there_is_no_gap_or_a_wide_band_sets_it_in_%": 0, "mass_enhancement_by_DMFT": 1.3, "electronic_heat_capacity_coefficient_γ_by_DMFT_per_formula_unit_in_mJ/(mol_K²)": 9.1, "paramagnet's_largest_lasting_local_moment_along_one_axis_by_DMFT_in_μB": 0.3, "largest_instantaneous_local_moment_along_one_axis_by_DMFT_in_μB": 1.68}, "notes_on_the_results": {"notes": ["DFT+DMFT of the paramagnet at 600 K, by w2dynamics and TRIQS on Quantum ESPRESSO's PBEsol bands without spin. The p levels are lowered by a fixed U, from linear response in other compounds: 2 eV on Sb. The d shells have U from linear response and J at 70% of the free atom's: 4.0 and 0.57 eV for Ti; 8.5 and 0.93 eV for Ni. The double counting is fixed at the bands' own d counts, which holds the shells near those, in place of the density's feedback.", "The paramagnet has no gap. Within a few kT of the Fermi level it has 1.02 states per eV per atom, against 1.17 in the bands. Its quasiparticles are 1.33 times as heavy as band electrons. Without that mass, but shifted by the self-energy and interpolated onto a finer mesh, their bands would have 0.96 states per eV per atom over about 0.1 eV at the Fermi level, or 2.9 per formula unit. With the mass, that gives a γ of 9.1 mJ/(mol K²) per formula unit, or 3.0 per atom, to which phonons would add. Those shifted bands' states are 90% Ti and Ni d, and the mass is the mean over them of each orbital's own, which is 1 − Im Σ/ω at the first Matsubara frequency, with 1 for the rest. With neither the mass nor the shift, the same sum gives 3.3 states per eV per formula unit, and a γ of 7.8. The quasiparticles are long-lived, with no lasting moment of over 1.0 μB, so it is a Fermi liquid. Their scattering rate, as a half-width, is 0.1 kT.", "Ti's d shell holds 2.98 electrons with its share of the bonds (3.03 in the bands), and that number fluctuates by ±0.93. Electrons in each orbital, lowest level first, with its mass enhancement: t₂g 0.70 (1.42) × 3; eg 0.44 (1.28) × 2.", "Ti's moment is 1.68 μB at any instant, as a root mean square along one axis, and 0.34 μB of that lasts rather than being screened. Independent electrons with these occupations would have 1.43 μB at any instant. Its d states peak at about −1.6 and +0.3 eV from the Fermi level.", "Ni's d shell holds 9.03 electrons with its share of the bonds (8.95 in the bands), and that number fluctuates by ±0.65. Electrons in each orbital, with its mass enhancement: t₂ 1.75 (1.32) × 3; e 1.89 (1.32) × 2.", "Ni's moment is 0.97 μB at any instant, as a root mean square along one axis, and 0.04 μB of that lasts rather than being screened. Independent electrons with these occupations would have 0.93 μB at any instant. Its d states peak at about −2.3 eV from the Fermi level. Peaks that lie over 1 eV away are rough, and may merge. A broad band may give none, though it holds many states. A lasting moment is the square root of the spin's correlation over an imaginary time of ħ/2kT. In a Fermi liquid it shrinks on cooling, and under about 0.15 μB it can't be told from zero."]}, "run_times": {"this_calculation": ["Quantum ESPRESSO, DFPT@PBEsol linear-response Hubbard U with its ground state (3 atoms, 2 perturbed atoms, coarse k- and q-meshes): 48 s on 16 vCPUs (AMD EPYC)."]}}